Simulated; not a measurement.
{"formula": "AlGeTe3", "space_group": "Cmc2_1", "property": "relaxed structure and formation energy", "method": {"name": "r²SCAN+rVV10", "program": "dft", "known_error": "On layered crystals in our tests, it missed measured formation enthalpies by 0.08 eV per atom and volumes by 1.9% on average. Its competing phases and elements may have used any of our builds. Put on one zero, their energies agreed within 0.13 meV per atom in nine of ten, but about one magnetic run in fifty ended in another state."}, "notes": ["A learned potential took the relaxation's first steps, and DFT finished it. No distortion of lower symmetry was looked for, except any that an order of spins or orbitals brings, so the crystal may be unstable against one.", "The values with spin–orbit coupling rest on a further run, with no atom moved. All the others leave it out.", "The hull is built from a list of measured and predicted phases of these elements, in the same method. Most of those were relaxed by a learned potential and then loosely by DFT, which in a few left the potential's cell as it was.", "The states at the Fermi level are averaged over about 0.1 eV.", "A label such as Te1 counts that element's sites, in the structure's order.", "The formation energy is relative to fcc Al, diamond Ge and trigonal Te."], "structure": {"cell": {"a": 4.061, "b": 21.45, "c": 6.9}, "sites": [["Al", "4a", 0, 0.1241, 0], ["Ge", "4a", 0, 0.3356, 0.0676], ["Te", "4a", 0, 0.0987, 0.3692], ["Te", "4a", 0, 0.2296, 0.8082], ["Te", "4a", 0, 0.4367, 0.3427]], "relaxed_in": "r²SCAN+rVV10", "before_relaxation": {"source": "a calculated one from the Alexandria database", "space_group": "Cmc2_1", "cell": {"a": 4.012, "b": 23.209, "c": 7.009}, "sites": [["Al", "4a", 0, 0.1301, 0], ["Ge", "4a", 0, 0.335, 0.0683], ["Te", "4a", 0, 0.1037, 0.3654], ["Te", "4a", 0, 0.229, 0.8148], ["Te", "4a", 0, 0.4283, 0.3431]]}}, "values": {"formation_energy_eV_per_atom": -0.219, "energy_above_hull_meV_per_atom": 76, "cohesive_energy_eV_per_atom": 3.28, "band_gap_eV": 0.0, "states_at_fermi_level_per_eV_per_atom": 0.47, "unenhanced_sommerfeld_coefficient_mJ_per_K2_per_mol_of_atoms": 1.12, "density_g_per_cm3": 5.33, "volume_Å3_per_atom": 30.05, "magnetic_order": "none", "formation_energy_with_spin_orbit_eV_per_atom": -0.217, "band_gap_with_spin_orbit_eV": 0.0, "states_at_fermi_level_with_spin_orbit_per_eV_per_atom": 0.44, "dimensions_of_bonding": 2, "is_polar": true, "nearest_neighbours_Å": {"Al–Te": 2.61, "Ge–Te": 2.83}, "neighbours": {"Al": "4 Te (1 at 2.61, 1 at 2.62 and 2 at 2.65 Å) [AlTe₄, with angles of 100, 103, 107 and 132°]", "Ge": "6 Te at 2.83 to 2.97 Å [GeTe₆ octahedron, angles 86 to 95°]", "Te1": "1 Al at 2.61 Å and 2 Ge at 2.83 Å", "Te2": "1 Al at 2.62 Å and 3 Ge (1 at 2.89 and 2 at 2.97 Å)", "Te3": "2 Al at 2.65 Å and 1 Ge at 2.88 Å"}, "shortest_distances_of_other_pairs_Å": {"Al–Ge": 3.71}, "lowest_mixture_of_other_formulas": [{"formula": "GeTe", "space_group": "R-3m", "share_of_atoms": 0.4, "formation_energy_eV_per_atom": -0.069, "structure_is_from": "Alexandria"}, {"formula": "Al2Te5", "space_group": "C2/m", "share_of_atoms": 0.35, "formation_energy_eV_per_atom": -0.384, "structure_is_from": "the Materials Project"}, {"formula": "Al2Te3", "space_group": "P2_1/c", "share_of_atoms": 0.25, "formation_energy_eV_per_atom": -0.526, "structure_is_from": "the Materials Project"}], "energy_above_that_mixture_meV_per_atom": 75}, "notes_on_the_results": {"notes": ["Through its 4 Te, Al shares edges with 2 Ge, and corners with 2 Al (Al–Te–Al 100°) and 3 Ge. Through its 6 Te, Ge shares edges with 2 Al and 2 Ge, and corners with 3 Al and 4 Ge (Ge–Te–Ge 136°).", "The strongest bonds, judged by their lengths, form layers, and the shortest contact between those is Te–Te at 4.03 Å.", "The crystal lies 76 meV per atom above another structure of this formula, one built by analogy with a form of AlSiTe₃, in space group P-31m. That structure has a formation energy of −0.295 eV per atom and 29.9 Å³ per atom, and is listed with 10 atoms in its primitive cell. On its own mesh of k-points, that structure's gap is 1.4 eV in r²SCAN+rVV10.", "No moments survive from a start with parallel spins. The first, coarse run had moments, which died in the relaxation."]}, "run_times": {"relaxation_and_ground_state": ["The learned potential PET-MAD, first guess at the structure, which DFT may not use (10 atoms): 12 s on 4 vCPUs (AMD EPYC).", "r²SCAN+rVV10 single point, 2 runs (10 atoms): 15 s (135 k-points, light settings) and 20 s (36 k-points, spin-polarised) on 4 vCPUs (AMD EPYC).", "r²SCAN+rVV10 single point (10 atoms, 135 k-points, spin-polarised, light settings): 10 s on 16 vCPUs (AMD EPYC).", "r²SCAN+rVV10 relaxation, 3 runs (10 atoms): from 40 s (288 k-points, 8 steps) to 56 s (120 k-points, spin-polarised, 13 steps) on 16 vCPUs (AMD EPYC), summing to 2.5 min.", "r²SCAN+rVV10 single point with band energies (10 atoms, 144 k-points, bands at 168 k-points): 24 s on 16 vCPUs (AMD EPYC).", "r²SCAN+rVV10 single point with density of states (10 atoms, 100 k-points, 800-point k-mesh for the density of states): 16 s on 16 vCPUs (AMD EPYC).", "r²SCAN+rVV10+SOC single point with density of states (10 atoms, 100 k-points, 800-point k-mesh for the density of states): 53 s on 16 vCPUs (AMD EPYC).", "Together these used 70 vCPU-minutes."]}}